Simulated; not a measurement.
{"formula": "Rb2UO2Cl4", "space_group": "C2/m", "property": "relaxed structure and formation energy", "method": {"name": "r²SCAN+rVV10", "program": "dft", "known_error": "On compounds of Pa to Cm in our tests, with or without rVV10, it missed over 50 measured formation enthalpies by 0.07 to 0.08 eV per atom and 147 volumes by 2.2% on average. Its competing phases and elements may have used any of our builds. Put on one zero, their energies agreed within 0.13 meV per atom in nine of ten, but about one magnetic run in fifty ended in another state."}, "notes": ["A learned potential took the relaxation's first steps, and DFT finished it. No distortion of lower symmetry was looked for, except any that an order of spins or orbitals brings, so the crystal may be unstable against one.", "The values with spin–orbit coupling rest on a further run, with no atom moved. All the others leave it out. With Pa to Cm we haven't tested the coupling's effect on the formation energy against measurement, and it can differ much between functionals and between programs.", "The hull is built from a list of measured and predicted phases of these elements, in the same method. Most of those were relaxed by a learned potential and then loosely by DFT, which in a few left the potential's cell as it was.", "In our tests the cohesive energies of Th to Cm missed by up to 1 eV per atom.", "The formation energy is relative to bcc Rb, α-U, O₂ molecules and Cl₂ molecules.", "Our list of phases has no other structure of this formula, so none was compared.", "Uranium has no stable isotope, so this crystal is radioactive.", "Where empty 5f levels set the gap, that in r²SCAN+rVV10 can be far narrower than a hybrid functional's, and we haven't tested it against measurement.", "With spin–orbit coupling a gap in r²SCAN+rVV10 is usually too narrow, so it needn't be nearer the real one than the gap without."], "values": {"formation_energy_eV_per_atom": -2.556, "energy_above_hull_meV_per_atom": 0, "cohesive_energy_eV_per_atom": 4.62, "band_gap_eV": 2.48, "gap_is_direct": false, "least_direct_gap_eV": 2.5, "density_g_per_cm3": 4.18, "volume_Å3_per_atom": 25.73, "magnetic_order": "none", "formation_energy_with_spin_orbit_eV_per_atom": -2.566, "band_gap_with_spin_orbit_eV": 2.23, "least_direct_gap_with_spin_orbit_eV": 2.23, "dimensions_of_bonding": 3, "is_polar": false, "nearest_neighbours_Å": {"U–O": 1.78, "U–Cl": 2.67, "Rb–O": 3.05}, "neighbours": {"Rb": "1 O at 3.05 Å and 8 Cl at 3.34 to 3.52 Å", "U": "2 O at 1.78 Å (180° apart) and 4 Cl at 2.67 Å [UO₂Cl₄ octahedron, uneven bonds, angles 87 to 93°]", "O": "1 U at 1.78 Å and 1 Rb at 3.05 Å", "Cl": "1 U at 2.67 Å and 4 Rb at 3.34 to 3.52 Å"}, "lowest_mixture_of_other_formulas": [{"formula": "UO2Cl2", "space_group": "Pnma", "share_of_atoms": 0.556, "formation_energy_eV_per_atom": -2.645, "structure_is_from": "the Materials Project"}, {"formula": "RbCl", "space_group": "Pm-3m", "share_of_atoms": 0.444, "formation_energy_eV_per_atom": -2.282, "structure_is_from": "the Materials Project"}], "energy_above_that_mixture_meV_per_atom": -72}, "structure": {"cell": {"a": 11.343, "b": 7.479, "c": 5.557, "beta": 100.81}, "sites": [["Rb", "4i", 0.3344, 0, 0.681], ["U", "2a", 0, 0, 0], ["O", "4i", 0.1239, 0, 0.2501], ["Cl", "8j", 0.1058, 0.2597, 0.7892]], "relaxed_in": "r²SCAN+rVV10", "before_relaxation": {"source": "a calculated one, made by putting other elements into a structure from the Materials Project or the Crystallography Open Database and relaxing it with the learned potential PET-OMat", "space_group": "C2/m", "cell": {"a": 11.884, "b": 7.653, "c": 5.741, "beta": 100.47}, "sites": [["Rb", "4i", 0.3298, 0, 0.675], ["U", "2a", 0, 0, 0], ["O", "4i", 0.1192, 0, 0.2474], ["Cl", "8j", 0.1025, 0.2552, 0.7978]]}}, "notes_on_the_results": {"notes": ["The RbCl in the mixture lies 5 meV per atom below its usual form, which is in space group Fm-3m (COD 9009736).", "The relaxed crystal is itself among the listed phases, one built by analogy with a form of Rb₂PuO₂Cl₄.", "No moments survive from a start with parallel spins.", "The band gap is indirect, from Γ to the zone-boundary point k = (0, 0, 0.5). The least direct gap lies at Γ. Here k is in the reciprocal axes of the conventional cell."]}, "run_times": {"relaxation_and_ground_state": ["The learned potential PET-OMat, first guess at the structure, which DFT may not use (9 atoms): 11 s on 4 vCPUs (AMD EPYC).", "r²SCAN+rVV10 single point, 2 runs (9 atoms): 15 s (30 k-points) and 18 s (36 k-points, spin-polarised) on 4 vCPUs (Intel Xeon).", "r²SCAN+rVV10 single point (9 atoms, 192 k-points): 8 s on 16 vCPUs (Intel Xeon).", "r²SCAN+rVV10 relaxation (9 atoms, 36 k-points, 8 steps): 2.1 min on 4 vCPUs (Intel Xeon).", "r²SCAN+rVV10 single point with band energies (9 atoms, 48 k-points, bands at 85 k-points): 3 s on 16 vCPUs (AMD EPYC).", "r²SCAN+rVV10 single point with band energies (9 atoms, 48 k-points, bands at 28 k-points): 9 s on 4 vCPUs (Intel Xeon).", "r²SCAN+rVV10+SOC single point with band energies, 2 runs (9 atoms, 30 k-points): 9 s (with a search for the band edges over many further k-points) and 10 s (bands at 12 k-points) on 16 vCPUs (Intel Xeon).", "Together these used 20 vCPU-minutes."]}}